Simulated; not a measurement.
{"formula": "Sc5ZrN6", "space_group": "C2/m", "property": "optical response and colour of a metal", "method": {"name": "r²SCAN", "program": "dft", "known_error": "In our tests on 21 metals, its reflectance near 633 nm missed the measured one by 4 percentage points in the median, but by 19 to 28 in copper, TiN and AuAl₂, and in an earlier test by 38 in VN."}, "notes": ["The spectrum is that of independent particles, without local fields or spin–orbit coupling. The free electrons' damping isn't calculated, but taken as 0.1 eV. The transitions between bands are smeared by 0.1 eV, and their lifetimes, which would smooth peaks and dips, are left out.", "A reflectance is a flat surface's at normal incidence, and the colour is that of its mirror reflection in daylight. They and ε are means over polarisations. The film is free-standing and has that mean ε, and the sunlight is AM1.5G. The sphere is far smaller than the wavelength, and a value for a range is a mean over photon energy.", "The lowest plasmon is taken as the first energy at which ε₁ rises through zero with an ε₂ under 2, or under 5 if that zero is sharp. The strongest peak of energy loss can lie far higher."], "structure": {"cell": {"a": 5.524, "b": 9.567, "c": 5.524, "beta": 109.47}, "sites": [["Sc", "2a", 0, 0, 0], ["Sc", "4g", 0, 0.3322, 0], ["Sc", "4h", 0, 0.1664, 0.5], ["Zr", "2d", 0, 0.5, 0.5], ["N", "4i", 0.2515, 0, 0.7485], ["N", "8j", 0.2487, 0.3343, 0.7491]], "relaxed_in": "r²SCAN", "starting_structure": "a calculated one from the Alexandria database"}, "values": {"unscreened_plasma_energy_of_free_electrons_eV": 4.31, "least_unscreened_plasma_energy_over_polarisations_eV": 4.25, "polarisation_of_plasmon_and_onset": "none, as they are those of the mean ε", "lowest_plasmon_eV": 1.53, "interband_onset_eV": null, "width_of_clear_window_above_plasmon_eV": 0.94, "reflectance_percent": {"450 nm": 29, "550 nm": 19, "633 nm": 11, "650 nm": 10}, "permittivity_at_633_nm": {"ε1": 4.0, "ε2": 0.27}, "interband_ε2": {"0.5 eV": 0.67, "0.75 eV": 0.2, "1 eV": 0.1, "1.25 eV": 0.05, "1.5 eV": 0.03, "2 eV": 0.02, "3 eV": 6.4, "5 eV": 5.8}, "colour_CIELAB": {"L*": 50, "a*": -5, "b*": -18, "C*": 18}, "sunlight_absorbed_by_an_opaque_piece_percent": 57, "daylight_through_a_10_nm_film_percent": 88, "width_of_hyperbolic_range_eV": 0.0, "absorption_of_a_small_sphere_in_water_um2_per_um3": {"400 to 700 nm": 3.7, "700 to 1350 nm": 25}, "mean_interband_ε2_from_800_to_2500_nm": 0.15}, "ground_state": {"method": "r²SCAN", "program": "dft", "energy_above_hull_meV_per_atom": 0, "magnetic_order": "none"}, "notes_on_the_results": {"notes": ["The free electrons' plasma energy is 4.31 eV (4.4 at 34° from a, 4.3 at 15° from c and 4.3 along b). With the transitions between bands, the lowest plasmon lies at 1.53 eV, where the mean ε₁ rises through zero and ε₂, with the free electrons' part, is 0.55.", "Up to 8 eV, the mean ε₂ of the transitions between bands has local peaks of 6.6 at 3.2 eV and 9.3 at 7.4 eV. It is already over 1 at 0.3 eV, the lowest energy that is looked at, so no onset is given. But it falls under 1 higher up. Counting only energies below 5 eV, it stays there longest from 0.45 eV, and that stretch ends at 2.47 eV. It stays under 1 from the plasmon up to 2.47 eV, which is a clear window of 0.94 eV.", "Between 0.5 and 5 eV, a small sphere of it in water absorbs with its most prominent peak at 1.30 eV, where its cross-section for each volume is 152 μm² per μm³ and ε is −3.5 + 0.89i. The sphere's plasmon needs ε₁ near −3.5 and a small ε₂."]}, "run_times": {"this_property": ["r²SCAN single point with independent-particle optics (12 atoms, 8×8×8 k-mesh, 76 empty bands): 11 min on 16 vCPUs (AMD EPYC)."]}}